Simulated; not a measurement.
{"formula": "GaAl3P4", "space_group": "P-43m", "property": "a dopant's or impurity's charge states, levels and formation energy", "of": {"defect": "Sn on Al's site"}, "series": ["Guests on Al's site in GaAl3P4 (P-43m)", "Sn on Al's site in different crystals"], "results": {"r²SCAN": {"method": {"name": "r²SCAN supercell at one k-point, searched from several starting structures in PBEsol, corrected for its size, and set against HSE06's band edges, with the energies of the states that are stable or nearly so from a larger supercell of 96 atoms", "program": "VASP 6.6.1 for the supercells and the alignment of the band edges, and our DFT code for the host's permittivities, gap in HSE06 and competing phases, with our own scripts for the search, the relaxations and the size correction", "known_error": "As it's run here, 16 levels of single donors were 0.12 eV from measured ones on average, or 39% of their mean depth. It gave no value for 4 more, which may be the harder ones. The tests of the method as it's run here weren't blind: the calculation, and our rules for which values count, were refined after results on those cases had been seen, though nothing was fitted to them. With earlier builds and no larger supercell, a blind test missed our pass mark on 20 donors, whose depths were 0.15 eV from measured ones on average (75% of the mean depth). Formation energies were checked only for 8 interstitial 3d metals in Si, and were 0.43 eV (16%) from measured ones on average, and mostly too low.", "formation_energies": "They are VASP's, all shifted by under 0.01 eV, which is our DFT code's difference from it on single points at a charge of +1, each with its own elements. That is because VASP's PAW files here are lighter."}, "values": {"host_band_gap_in_HSE06_eV": 2.31, "stable_charges": [1, 0], "transition_levels": [{"charges": "+1/0", "rests_on": "a hydrogen-like model with r²SCAN's band mass", "above_valence_band_eV": 2.16, "below_conduction_band_eV": 0.15, "kind": "shallow donor"}], "formation_energy_with_fermi_level_at_valence_band_top_eV": {"+1": -1.09, "0": 1.06, "-1": 3.96}, "formation_energy_with_fermi_level_in_mid_gap_eV": 0.06, "growth_for_these_energies": {"favours_the_defect": "most", "chemical_potentials_from_elements_at_0_K_eV": {"Sn": 0.0, "Al": -1.39}, "in_equilibrium_with": ["solid SnP from our own calculations", "solid AlP from the Materials Project"]}}, "bader_charges": {"method": "Bader's partition of r²SCAN's density in our DFT code, on VASP's structures and spins, in units of e. They are usually much smaller than formal charges.", "by_the_cell's_charge": {"+1": {"guest": 1.07, "atom_that_it_replaces": 2.21, "nearest_neighbours": [{"element": "P", "count": 4, "mean_charge": -1.48, "in_the_perfect_crystal": -1.89}]}}}, "second_code": {"method": "Our DFT code repeated the stable states in r²SCAN as single points on VASP's structures and spins, with its own PAW files and its own energies of the elements. It then searched each for a lower electronic state, with the spin free and the atoms held. The structures, the band edges, any change in a larger supercell and any hydrogen-like estimate are taken from the first calculation, so those aren't checked.", "formation_energy_from_the_elements_in_mid_gap": {"VASP_eV": 1.45, "dft_eV": 1.45, "difference_as_percent": 0.1}, "search_by_charge": {"+1": "It found no state more than 0.05 eV lower."}}}, "HSE06": {"method": {"name": "HSE06 supercell at one k-point, with the atoms relaxed from where r²SCAN left them after a search in PBEsol, and corrected for its size, with r²SCAN's changes of energy in a larger supercell of 96 atoms", "program": "Our DFT code, after the semilocal runs in VASP 6.6.1, with our own scripts for the search, the relaxations and the size correction", "known_error": "As it's run here, 19 levels of single donors were 0.10 eV from measured ones on average, or 32% of their mean depth. It gave no value for 1 more, which may be the harder ones. The tests of the method as it's run here weren't blind: the calculation, and our rules for which values count, were refined after results on those cases had been seen, though nothing was fitted to them. With an earlier build of VASP, no larger supercell and the atoms held, a blind test missed our pass mark on 20 donors, whose depths were 0.13 eV from measured ones on average (59% of the mean depth)."}, "values": {"host_band_gap_eV": 2.31, "stable_charges": [1, 0], "transition_levels": [{"charges": "+1/0", "rests_on": "a hydrogen-like model with r²SCAN's band mass", "above_valence_band_eV": 2.16, "below_conduction_band_eV": 0.15, "kind": "shallow donor"}]}}, "DD-RSH-CAM": {"method": {"name": "DD-RSH-CAM supercell at one k-point, with the atoms relaxed from where r²SCAN left them after a search in PBEsol, and corrected for its size, with r²SCAN's changes of energy in a larger supercell of 96 atoms", "program": "Our DFT code, after the semilocal runs in VASP 6.6.1, with our own scripts for the search, the relaxations and the size correction", "known_error": "As it's run here, 20 levels of single donors were 0.15 eV from measured ones on average, or 50% of their mean depth, and mostly too deep. The tests of the method as it's run here weren't blind: the calculation, and our rules for which values count, were refined after results on those cases had been seen, though nothing was fitted to them. With an earlier build of VASP, no larger supercell and the atoms held, a blind test missed our pass mark on 17 donors, whose depths were 0.19 eV from measured ones on average (79% of the mean depth)."}, "values": {"host_band_gap_eV": 2.46, "stable_charges": [1, 0], "transition_levels": [{"charges": "+1/0", "rests_on": "a hydrogen-like model with r²SCAN's band mass", "above_valence_band_eV": 2.31, "below_conduction_band_eV": 0.15, "kind": "shallow donor"}]}}}, "agreement": "The functionals r²SCAN, HSE06 and DD-RSH-CAM agree that this defect can turn positive (a donor level), and that it is stable at a charge of +1 and 0. A level counts here however deep it is, and needn't dope the crystal. The one level that can be compared is (+1/0): r²SCAN, HSE06 and DD-RSH-CAM make it shallow by the same hydrogen-like model, and differ by under 1% of the gap. These results aren't independent: the hybrids start from r²SCAN's structures and spins, or from each other's, and try no other charge, and r²SCAN takes HSE06's band edges.", "formation_energy_from_the_elements_in_mid_gap": {"about": "The guest comes from its element at 0 K, and any atom that it replaces returns to its own, so no compound limits their chemical potentials. The Fermi level is in the middle of HSE06's gap, and each method has its own lowest charge there. The elements have r²SCAN's structures and magnetic orders in each method, but for weak moments and moves worth under 0.05 eV, and any change that r²SCAN found in a larger supercell is added in each. Unless it's noted otherwise, the r²SCAN and rev-vdW-DF2 values are VASP's, shifted by our DFT code's difference from it on single points in r²SCAN. The HSE06 value comes from the same code and supercells as its levels, with no dispersion forces. The rev-vdW-DF2 value comes from single points in VASP on r²SCAN's structures and spins, at each charge within 0.5 eV of the lowest in r²SCAN. HSE06's and rev-vdW-DF2's formation energies haven't been checked against measurements.", "r²SCAN": {"program": "VASP, shifted towards our DFT code", "charge": 1, "energy_eV": 1.45}, "HSE06": {"program": "our DFT code", "charge": 1, "energy_eV": 1.45, "by_charge_with_fermi_level_at_valence_band_top_eV": {"+1": 0.29}}, "rev-vdW-DF2": {"program": "VASP, shifted towards our DFT code", "charge": 1, "energy_eV": 1.46}, "agreement": {"on_the_sign": "they agree", "spread_eV": 0.01, "spread_as_percent_of_the_mean_size": 1}}, "explaining_quantities": {"about": "These are for the first supercell, and the charges that came out stable, except those whose energy is only an estimate. Each functional relaxes from the last one's structure, and stops once it's predicted to gain under 8 meV more (16 in r²SCAN, after its first step), so distances may be a few hundredths of an Å off its own minimum, or still the last one's. One k-point can split bonds that should be equal, by as much as 6% for a soft centre in a narrow gap, and so a splitting of that size doesn't show a real distortion. A guest's move off its site may be false too. Orbitals are Kohn–Sham ones at the supercell's one k-point, which misses the band edges, and count from that functional's own valence-band top with no correction for the cell's charge, so they aren't transition levels. The nearest atoms needn't all be bonded.", "host_band_edges_on_r²SCAN's_structure_with_the_mean_potentials_aligned": {"r²SCAN": {"valence_band_top_eV": 0.0, "conduction_band_bottom_eV": 1.94}, "HSE06": {"valence_band_top_eV": -0.29, "conduction_band_bottom_eV": 2.02}}, "host_static_permittivity_in_r²SCAN_principal_values": [10.0, 10.0, 10.0], "r²SCAN": {"moments_and_shares": "within VASP's atomic spheres", "nearest_atoms_of_the_replaced_atom_Å": {"P": [2.37, 2.37, 2.37, 2.37]}, "by_charge": {"+1": {"no_atom_moved_in_this_functional": true, "nearest_atoms_Å": {"P": [2.51, 2.51, 2.51, 2.51]}, "guest_off_its_site_Å": 0.0, "largest_move_of_a_host_atom_Å": 0.14, "the_cell's_moment_μB": 0, "highest_filled_orbital": {"eV": -0.58, "percent_on_the_guest": 1}, "lowest_empty_orbital": {"eV": 2.17, "percent_on_the_guest": 18}}}}, "HSE06": {"moments_and_shares": "Hirshfeld's and Voronoi's, in our DFT code", "nearest_atoms_of_the_replaced_atom_Å": {"P": [2.37, 2.37, 2.37, 2.37]}, "by_charge": {"+1": {"nearest_atoms_Å": {"P": [2.49, 2.49, 2.49, 2.49]}, "guest_off_its_site_Å": 0.0, "largest_move_of_a_host_atom_Å": 0.12, "the_cell's_moment_μB": 0, "highest_filled_orbital": {"eV": -0.62, "percent_on_the_guest": 1}, "lowest_empty_orbital": {"eV": 2.59, "percent_on_the_guest": 5}}}}, "DD-RSH-CAM": {"moments_and_shares": "Hirshfeld's and Voronoi's, in our DFT code", "nearest_atoms_of_the_replaced_atom_Å": {"P": [2.37, 2.37, 2.37, 2.37]}, "by_charge": {"+1": {"no_atom_moved_in_this_functional": true, "nearest_atoms_Å": {"P": [2.5, 2.5, 2.5, 2.5]}, "guest_off_its_site_Å": 0.0, "largest_move_of_a_host_atom_Å": 0.14, "the_cell's_moment_μB": 0, "highest_filled_orbital": {"eV": -0.62, "percent_on_the_guest": 1}, "lowest_empty_orbital": {"eV": 2.76, "percent_on_the_guest": 5}}}}}, "structure": {"host": {"relaxed_in": "r²SCAN", "relaxed_by": "our DFT code", "cell": {"a": 5.473}, "sites": [["Ga", "1a", 0, 0, 0], ["Al", "3c", 0, 0.5, 0.5], ["P", "4e", 0.2502, 0.2502, 0.2502]], "starting_structure": "an ordered model of a disordered alloy, made by putting other elements into a structure from the Materials Project or the Crystallography Open Database and relaxing it with the learned potential PET-OMat"}, "defect_in_r²SCAN": {"supercell_vectors_Å": [[-5.473, -5.473, 5.473], [-5.473, 5.473, 5.473], [-5.473, 0.0, -10.945]], "the_16_nearest_atoms_from_the_guest_by_charge_Å": {"+1": [["P", 1.44, 1.45, 1.45], ["P", -1.45, 1.45, -1.45], ["P", 1.45, -1.45, -1.45], ["P", -1.45, -1.45, 1.45], ["Al", 2.77, 0.03, -2.76], ["Al", 2.77, -2.76, 0.03], ["Al", -2.77, -2.76, -0.03], ["Al", -2.77, 0.03, 2.76], ["Ga", -0.03, -2.77, -2.77], ["Ga", 0.03, -2.77, 2.77], ["Al", 2.77, 2.77, -0.01], ["Al", 2.77, -0.02, 2.77], ["Al", -2.77, -0.02, -2.77], ["Al", -2.77, 2.77, 0.02], ["Ga", 0.01, 2.78, -2.77], ["Ga", -0.02, 2.78, 2.78]]}}}, "notes": {"on all the methods": ["Charges from +1 to −1 were calculated, in a supercell of 48 atoms whose images lie 9.5 Å apart. There, at one mean-value k-point, away from Γ, VASP relaxed 16 defect structures with PBEsol, and then, with r²SCAN, the best at each charge that the defect held. A relaxation stops, often at its first step in the second functional, once it is predicted to gain under 4 meV more in the first or 8 meV in the second (16 after its first step), and that gain is counted. One that runs out of steps may have up to 50 meV left. The size correction (after Kumagai and Oba) uses a static permittivity of 10.0. Of the structures in PBEsol, 4 began from random distortions, at a charge of +1. Where PBEsol left other forms near the best there, the lowest few were relaxed in r²SCAN too. Last, two in PBEsol began from the best structure of a nearby charge. That stage found no clearly lower state that is counted.", "Only the nearest neighbours are listed, so longer bonds may be left out.", "Every value leaves out spin–orbit coupling, which in r²SCAN narrows the host's gap by 0.02 eV (1%).", "The host was relaxed with its symmetry kept. On a coarser k-mesh that both codes took, VASP's gap with the supercell's PAW files differs from our DFT code's in HSE06 by +0.003 eV (+0.1%), and in DD-RSH-CAM by +0.009 eV (+0.4%).", "DD-RSH-CAM's share of exact exchange comes from the electronic permittivity in r²SCAN, and wasn't made self-consistent. Fitted to the screening in the random-phase approximation on r²SCAN's bands, its inverse range is 1.24 Å⁻¹.", "The search can still miss a lower structure. In 91 settled defects of a random sample, twelve further random starting structures at each charge that they held lowered the least energy at some Fermi level by over 0.1 eV in 11, in r²SCAN's first supercell. The median of those falls was 0.4 eV (17% of the gap), and the largest 1.9 eV. Counting unstable charges too, 27 of 424 states fell by over 0.1 eV. This record's values include no such further random structures.", "To scale any error here, 0.1 eV is 4.3% of this crystal's gap in HSE06. The tests and other runs of ours that the methods' notes cite mostly used earlier builds of the programs."], "on r²SCAN": ["Aligned by the mean electrostatic potential, HSE06's valence-band top lies 0.29 eV below r²SCAN's, and its conduction-band bottom 0.08 eV above r²SCAN's, whose gap is 1.94 eV with the supercell's settings. Unless it is said below, a deep level stays put while those edges move, so its depth changes by that edge's shift.", "With r²SCAN, VASP also relaxed the states that are stable or nearly so in a larger supercell, of 96 atoms whose images lie 13.4 Å apart, and corrected them likewise. That changed their energies by −0.02 eV at +1. The results include those changes, while the structures are the first cell's. Any other charge takes the change of the nearest one that was repeated. Counting from the valence-band top, the first cell alone gave (+1/0) shallow, about 0.15 eV from the conduction-band bottom by a hydrogen-like model.", "The level (+1/0) is shallow: no deeper state of its electron was found by a search that began in PBEsol, and a hydrogen-like model with a calculated band mass of 1.1 free-electron masses binds it by roughly 0.15 eV. No negative state was found to be stable in the gap (though the crossing (+1/−1) lies only 0.22 eV inside the conduction band).", "At a charge of +1, it has 4 P at 2.51 Å, where Al had 4 P at 2.37 Å.", "At a charge of −1 it or the atoms near it can rearrange, but the best such structure that was found misses being stable by 0.60 eV where it comes nearest: it has 4 P at 2.53 to 2.97 Å, where Al had 4 P at 2.37 Å, and lies 0.8 Å off the site.", "These energies put the crystal 3 meV per atom above its competing phases of other formulas, which is within the functional's error, so it is taken as level with them, which narrows the chemical potentials' range or fixes them.", "With the Fermi level less than 1.09 eV above the valence-band top its energy is below zero, so it would form until it had pushed the Fermi level back.", "The chemical potentials rest on energies at 0 K in r²SCAN, by our DFT code, of the elements, the host and any competing phases, each relaxed within its symmetry and searched for lower magnetic states in small cells. Those phases were picked from lists of known and predicted crystals by earlier calculations and learned potentials' estimates, so one may have been missed. Unmeasured cells that seem to be only the host with a little of the guest weren't counted.", "The formation energy depends only on the difference between the two chemical potentials, and other pairs may give the same."], "on HSE06": ["Our DFT code then relaxed the perfect cell and three of the defect's structures in HSE06, on the same lattice. The perfect cell's atoms hardly moved. The valence-band top and the gap of 2.31 eV are HSE06's by our DFT code for the crystal's own cell, whose atoms were relaxed likewise, but on a k-mesh and with its symmetry kept. That hardly changed the gap.", "At each structure's end our DFT code searched for a lower electronic state, with the net spin free. The atoms were held in that search, so it can miss a state that is lower only once they have moved. For the states that count it found none more than 0.03 eV lower.", "With r²SCAN, VASP also relaxed the states that are stable or nearly so in a larger supercell, of 96 atoms whose images lie 13.4 Å apart, and corrected them likewise. That changed their energies by −0.02 eV at +1. HSE06 wasn't run in that cell, and its energies at those charges are given the same changes. Any other charge takes the change of the nearest one that was repeated.", "As the Fermi level rises through the gap, the defect's charge goes from +1 to 0. (+1/0) is shallow: no deeper state of its electron was found, and a hydrogen-like model with a calculated band mass of 1.1 free-electron masses binds it by roughly 0.15 eV. No negative state was found to be stable in the gap (though the crossing (+1/−1) lies only 0.22 eV inside the conduction band).", "Counting from the valence-band top, the study from r²SCAN's energies, in the same gap, has (+1/0) shallow, about 0.15 eV from the conduction-band bottom by a hydrogen-like model.", "At a charge of +1, it has 4 P at 2.49 Å, where Al had 4 P at 2.37 Å.", "At a charge of −1 it can rearrange, but the best such structure that was found misses being stable by 0.58 eV where it comes nearest: it has 4 P at 2.53 to 2.96 Å, where Al had 4 P at 2.37 Å, and lies 0.8 Å off the site.", "The defect's own relaxation in HSE06 gained 0.00 eV at +1, 0.01 eV at 0 and 0.02 eV at −1.", "A shallow level's depth isn't the hybrid's own, since the model takes the mass and permittivity that the study in r²SCAN used."], "on DD-RSH-CAM": ["Our DFT code then relaxed the perfect cell and three of the defect's structures in DD-RSH-CAM, on the same lattice. The perfect cell's atoms moved by up to 0.01 Å, which gained 0.01 eV, and the defect's structures were given the same moves beforehand. The valence-band top and the gap of 2.46 eV are DD-RSH-CAM's by our DFT code for the crystal's own cell, whose atoms were relaxed likewise, but on a k-mesh and with its symmetry kept. That widened the gap by 0.01 eV. DD-RSH-CAM's share of exact exchange falls from 100% at short range to 13% at long range, which is the inverse of the crystal's electronic permittivity, and is half way between at 0.4 Å.", "At each structure's end our DFT code searched for a lower electronic state, with the net spin free. The atoms were held in that search, so it can miss a state that is lower only once they have moved. For the states that count it found none more than 0.03 eV lower.", "With r²SCAN, VASP also relaxed the states that are stable or nearly so in a larger supercell, of 96 atoms whose images lie 13.4 Å apart, and corrected them likewise. That changed their energies by −0.02 eV at +1. DD-RSH-CAM wasn't run in that cell, and its energies at those charges are given the same changes. Any other charge takes the change of the nearest one that was repeated.", "As the Fermi level rises through the gap, the defect's charge goes from +1 to 0. (+1/0) is shallow: no deeper state of its electron was found, and a hydrogen-like model with a calculated band mass of 1.1 free-electron masses binds it by roughly 0.15 eV. No negative state was found to be stable in the gap (though the crossing (+1/−1) lies only 0.15 eV inside the conduction band).", "Counting from the valence-band top, the study from r²SCAN's energies, in HSE06's gap of 2.3 eV, has (+1/0) shallow, about 0.15 eV from the conduction-band bottom by a hydrogen-like model.", "At a charge of +1, it has 4 P at 2.50 Å, where Al had 4 P at 2.37 Å.", "At a charge of −1 it can rearrange, but the best such structure that was found misses being stable by 0.44 eV where it comes nearest: it has 4 P at 2.53 to 2.95 Å, where Al had 4 P at 2.37 Å, and lies 0.8 Å off the site.", "In DD-RSH-CAM some of the charge is in a band at a charge of 0, so that state is left out.", "The defect's own relaxation in DD-RSH-CAM gained 0.00 eV at +1 and 0.02 eV at −1.", "These further numbers aren't settled. A state at a charge of 0 isn't counted, since some of the charge is in a band. If it is counted, then by DD-RSH-CAM's own states, at +1, 0 and −1, (+1/0) lies 0.08 eV below the conduction-band bottom. The energy of so spread an electron depends on the cell. At its one k-point, the perfect crystal's lowest empty level lies 0.46 eV above the conduction-band bottom, and the electron gains up to 0.24 eV by exchange with itself.", "A shallow level's depth isn't the hybrid's own, since the model takes the mass and permittivity that the study in r²SCAN used."]}, "run_times": ["HSE06 single point, with a search for lower states, in our DFT code (48 atoms): 61 s on 8 vCPUs (AMD EPYC).", "HSE06 relaxation, with a search for lower states, in our DFT code, 4 runs (48 atoms): 26 to 198 s each on 8 vCPUs (AMD EPYC, Intel Xeon).", "HSE06 band edges of the host in our DFT code (8 atoms): 6 s on 16 vCPUs (AMD EPYC).", "HSE06 relaxation of the host's own cell in our DFT code (8 atoms): 13 s on 8 vCPUs (AMD EPYC).", "HSE06 band edges of the host in our DFT code (8 atoms): 11 s on 8 vCPUs (AMD EPYC).", "DD-RSH-CAM single point, with a search for lower states, in our DFT code (48 atoms): 70 s on 8 vCPUs (AMD EPYC).", "DD-RSH-CAM relaxation, with a search for lower states, in our DFT code, 4 runs (48 atoms): 40 to 231 s each on 8 vCPUs (AMD EPYC, Intel Xeon).", "DD-RSH-CAM band edges of the host in our DFT code (8 atoms): 5 s on 16 vCPUs (AMD EPYC).", "DD-RSH-CAM relaxation of the host's own cell in our DFT code (8 atoms): 17 s on 8 vCPUs (AMD EPYC).", "DD-RSH-CAM band edges of the host in our DFT code (8 atoms): 25 s on 8 vCPUs (Intel Xeon).", "HSE06 single point of a reference in our DFT code, 2 runs (1 to 2 atoms): 11 to 12 s each on 8 vCPUs (AMD EPYC).", "r²SCAN single point, with a search for lower states, in our DFT code, 2 runs (48 atoms): 26 to 34 s each on 8 vCPUs (AMD EPYC).", "r²SCAN single point of a reference in our DFT code, 2 runs (1 to 2 atoms): 5 to 7 s each on 8 vCPUs (AMD EPYC, Intel Xeon)."]}